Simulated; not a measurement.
{"formula": "PtSi3P2", "space_group": "P1", "property": "Raman spectrum", "method": {"name": "harmonic modes at Γ, from force constants, Born charges and Raman tensors by perturbation theory in r²SCAN, with Placzek's formula for a powder's areas at 532 nm and 300 K, off resonance", "program": "The DFT code, with our own scripts for the modes, their symmetries and their areas", "known_error": "In our tests on 40 insulators, half of 110 measured Raman lines were met within 1.4%, and nine in ten within 7%; the line of largest area was the one that is measured strongest in 8 of 10 crystals (whose spectra we took from memory), and no efficiency was set against a measured one."}, "notes": ["Strongest means of largest area. Widths aren't calculated, and a narrow line may stand taller.", "Only a few kinds of bond are examined in naming a mode's motion, so it may also stretch others.", "Stability away from Γ wasn't calculated.", "The values leave out spin–orbit coupling."], "caution": "Some of these results are doubtful; see the notes after them.", "structure": {"cell": {"a": 4.868, "b": 5.502, "c": 8.104, "alpha": 91.51, "beta": 93.48, "gamma": 108.03}, "sites": [["Pt", "1a", 0, 0, 0], ["Pt", "1a", 0.1471, 0.283, 0.442], ["Si", "1a", 0.2045, 0.7375, 0.8379], ["Si", "1a", 0.3245, 0.0389, 0.2457], ["Si", "1a", 0.5012, 0.3092, 0.6743], ["Si", "1a", 0.7083, 0.6155, 0.1107], ["Si", "1a", 0.8134, 0.2471, 0.1961], ["Si", "1a", 0.8156, 0.8932, 0.5152], ["P", "1a", 0.339, 0.403, 0.9203], ["P", "1a", 0.4431, 0.682, 0.3273], ["P", "1a", 0.6423, 0.9778, 0.7593], ["P", "1a", 0.9427, 0.5554, 0.6046]], "relaxed_in": "r²SCAN", "starting_structure": "a calculated one from the Materials Project"}, "values": {"lines_allowed_by_symmetry": 33, "strongest_line_cm-1": 330, "strongest_line_percent_of_area": 22, "strongest_line_efficiency_1e-9_per_cm_per_sr": 6200, "total_efficiency_1e-9_per_cm_per_sr": 28000, "lines": [{"frequency_cm-1": 114, "symmetry": "A", "area_percent_of_strongest": 7, "kinetic_energy_and_motion": "Pt 88%"}, {"frequency_cm-1": 127, "symmetry": "A", "area_percent_of_strongest": 2, "kinetic_energy_and_motion": "Pt 92%"}, {"frequency_cm-1": 150, "symmetry": "A", "area_percent_of_strongest": 25, "kinetic_energy_and_motion": "Pt 93%"}, {"frequency_cm-1": 170, "symmetry": "A", "area_percent_of_strongest": 1, "kinetic_energy_and_motion": "Si 50%, P 38%"}, {"frequency_cm-1": 178, "symmetry": "A", "area_percent_of_strongest": 3, "kinetic_energy_and_motion": "Si 36%, P 35%, Pt 29%"}, {"frequency_cm-1": 188, "symmetry": "A", "area_percent_of_strongest": 4, "kinetic_energy_and_motion": "Si 39%, P 37%, Pt 24%"}, {"frequency_cm-1": 209, "symmetry": "A", "area_percent_of_strongest": 7, "kinetic_energy_and_motion": "Si 50%, P 35%"}, {"frequency_cm-1": 221, "symmetry": "A", "area_percent_of_strongest": 5, "kinetic_energy_and_motion": "Si 54%, P 44%"}, {"frequency_cm-1": 229, "symmetry": "A", "area_percent_of_strongest": 9, "kinetic_energy_and_motion": "Si 62%, Pt 23%"}, {"frequency_cm-1": 244, "symmetry": "A", "area_percent_of_strongest": 19, "kinetic_energy_and_motion": "Si 53%, P 42%"}, {"frequency_cm-1": 250, "symmetry": "A", "area_percent_of_strongest": 2, "kinetic_energy_and_motion": "P 48%, Si 42%"}, {"frequency_cm-1": 261, "symmetry": "A", "area_percent_of_strongest": 2, "kinetic_energy_and_motion": "P 55%, Si 42%"}, {"frequency_cm-1": 277, "symmetry": "A", "area_percent_of_strongest": 28, "kinetic_energy_and_motion": "Si 54%, P 44%"}, {"frequency_cm-1": 285, "symmetry": "A", "area_percent_of_strongest": 21, "kinetic_energy_and_motion": "P 49%, Si 47%"}, {"frequency_cm-1": 292, "symmetry": "A", "area_percent_of_strongest": 19, "kinetic_energy_and_motion": "Si 68%, P 29%"}, {"frequency_cm-1": 301, "symmetry": "A", "area_percent_of_strongest": 15, "kinetic_energy_and_motion": "Si 46%, P 44%"}, {"frequency_cm-1": 318, "symmetry": "A", "area_percent_of_strongest": 2, "kinetic_energy_and_motion": "P 55%, Si 41%"}, {"frequency_cm-1": 330, "symmetry": "A", "area_percent_of_strongest": 100, "kinetic_energy_and_motion": "Si 96%"}, {"frequency_cm-1": 346, "symmetry": "A", "area_percent_of_strongest": 3, "kinetic_energy_and_motion": "Si 87%"}, {"frequency_cm-1": 397, "symmetry": "A", "area_percent_of_strongest": "<1", "kinetic_energy_and_motion": "Si 58%, P 41%; stretches Si–P"}, {"frequency_cm-1": 399, "symmetry": "A", "area_percent_of_strongest": 8, "kinetic_energy_and_motion": "Si 63%, P 36%; stretches Si–P"}, {"frequency_cm-1": 420, "symmetry": "A", "area_percent_of_strongest": 8, "kinetic_energy_and_motion": "Si 56%, P 44%; stretches Si–P"}, {"frequency_cm-1": 427, "symmetry": "A", "area_percent_of_strongest": 15, "kinetic_energy_and_motion": "Si 56%, P 44%; stretches Si–P"}, {"frequency_cm-1": 449, "symmetry": "A", "area_percent_of_strongest": 3, "kinetic_energy_and_motion": "Si 59%, P 41%; stretches Si–P"}, {"frequency_cm-1": 454, "symmetry": "A", "area_percent_of_strongest": 22, "kinetic_energy_and_motion": "Si 83%, P 17%; stretches Si–Si"}, {"frequency_cm-1": 457, "symmetry": "A", "area_percent_of_strongest": 8, "kinetic_energy_and_motion": "Si 58%, P 42%; stretches Si–P"}, {"frequency_cm-1": 472, "symmetry": "A", "area_percent_of_strongest": 1, "kinetic_energy_and_motion": "Si 50%, P 49%; stretches Si–P"}, {"frequency_cm-1": 474, "symmetry": "A", "area_percent_of_strongest": 21, "kinetic_energy_and_motion": "Si 50%, P 49%; stretches Si–P"}, {"frequency_cm-1": 480, "symmetry": "A", "area_percent_of_strongest": 29, "kinetic_energy_and_motion": "Si 85%; stretches Si–Si"}, {"frequency_cm-1": 486, "symmetry": "A", "area_percent_of_strongest": 17, "kinetic_energy_and_motion": "Si 54%, P 46%; stretches Si–P"}, {"frequency_cm-1": 495, "symmetry": "A", "area_percent_of_strongest": 10, "kinetic_energy_and_motion": "Si 54%, P 46%; stretches Si–P"}, {"frequency_cm-1": 501, "symmetry": "A", "area_percent_of_strongest": 11, "kinetic_energy_and_motion": "Si 50%, P 49%; stretches Si–P"}, {"frequency_cm-1": 517, "symmetry": "A", "area_percent_of_strongest": 26, "kinetic_energy_and_motion": "Si 67%, P 32%; stretches Si–P"}], "optical_modes_by_where_symmetry_allows_them": {"Raman and infrared": "33A"}, "mean_electronic_permittivity": 16.34}, "ground_state": {"method": "r²SCAN", "program": "dft", "energy_above_hull_meV_per_atom": 0, "magnetic_order": "none"}, "notes_on_the_results": {"notes": ["In the vibration at 330 cm⁻¹, with the largest move of an atom taken as 0.1 Å, the first-order changes of length include −0.01 to +0.02 Å for Si–P (2.24 to 2.33 Å long, and changing most at 2.33) and −0.08 to +0.08 Å for Pt–Si (2.37 to 2.46 Å long, and changing most at 2.46).", "With a least direct gap of only 1.35 eV in r²SCAN, the Raman strengths are rough, and in our test a gap of 1.2 eV gave ZnO the wrong strongest line. They grow fast as a gap narrows, so any error in the gap shows in them, and a laser of 2.33 eV that is near the real gap, or above it, gives other strengths, by resonance.", "Polar modes are given at their transverse frequencies, with only the Raman area that is scattered within about 15 cm⁻¹ of those. Their longitudinal and oblique waves scatter at other frequencies, up to 525 cm⁻¹, and are left out of the lines, the total and the shares.", "The remaining notes are on the crystal's structure and ground state.", "At its size, the gap in r²SCAN is typically 20 to 40% too narrow, by our tests, and can be under half the real one."]}, "run_times": {"this_property": ["r²SCAN DFPT Γ-point phonons, permittivity and Born charges with their ground state (12 atoms, 120 k-points, further k-points of its own for the field's response): 2.0 min on 16 vCPUs (AMD EPYC).", "r²SCAN DFPT Raman tensors and χ⁽²⁾ with their ground state (12 atoms, 60 k-points, 540-point k-mesh for the density and further k-points of its own for the field's response): 17 min on 16 vCPUs (AMD EPYC).", "Together these used 5.0 vCPU-hours."]}}